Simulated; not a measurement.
{"formula": "TiV5Cr6", "space_group": "Immm", "property": "relaxed structure and formation energy", "method": {"name": "r²SCAN", "program": "dft", "known_error": "On magnetic metals in our tests, it missed measured formation enthalpies by 0.08 eV per atom and volumes by 2% on average. Its competing phases and elements may have used any of our builds. Put on one zero, their energies agreed within 0.13 meV per atom in nine of ten, but about one magnetic run in fifty ended in another state."}, "notes": ["A learned potential took the relaxation's first steps, and DFT finished it. No distortion of lower symmetry was looked for, except any that an order of spins or orbitals brings, so the crystal may be unstable against one.", "The hull is built from a list of measured and predicted phases of these elements, in the same method. Most of those were relaxed by a learned potential and then loosely by DFT, which in a few left the potential's cell as it was.", "In our tests the cohesive energies of 22 transition metals missed by 0.4 eV per atom on average, and a compound carries its elements' errors in proportion.", "The states at the Fermi level are averaged over about 0.1 eV.", "A label such as V1 counts that element's sites, in the structure's order.", "The formation energy is relative to ω-Ti (lower in r²SCAN than its usual form), bcc V and antiferromagnetic bcc Cr.", "Our list of phases has no other structure of this formula, so none was compared.", "r²SCAN puts the magnetic metals Cr, Fe and Co too low in energy beside many of their compounds, so one that has been made can seem unstable, most of all where that element is among its competing phases. In our tests, the formation energies of CoSb, Co₂P, Zr₂Co, HfCo₂, FeGe, FeSi and Cr₃Si lay about 0.1 to 0.2 eV per atom above measured ones, but those of Pt's alloys with Cr or Fe (CrPt₃, FePt, FePt₃ and Fe₃Pt) lay about as far below.", "r²SCAN can give a metal moments that are too large, or that the real one lacks, and can choose the wrong order."], "structure": {"cell": {"a": 4.201, "b": 5.967, "c": 12.654}, "sites": [["Ti", "2a", 0, 0, 0], ["V", "2d", 0.5, 0, 0.5], ["V", "4i", 0, 0, 0.3331], ["V", "4j", 0.5, 0, 0.1647], ["Cr", "4h", 0, 0.2409, 0.5], ["Cr", "8l", 0, 0.2537, 0.1696]], "relaxed_in": "r²SCAN", "before_relaxation": {"source": "a calculated one from the Alexandria database", "space_group": "Immm", "cell": {"a": 4.162, "b": 5.879, "c": 12.391}, "sites": [["Ti", "2a", 0, 0, 0], ["V", "2d", 0.5, 0, 0.5], ["V", "4i", 0, 0, 0.3328], ["V", "4j", 0.5, 0, 0.167], ["Cr", "4h", 0, 0.2436, 0.5], ["Cr", "8l", 0, 0.2532, 0.1694]]}}, "values": {"formation_energy_eV_per_atom": 0.04, "energy_above_hull_meV_per_atom": 44, "cohesive_energy_eV_per_atom": 4.04, "band_gap_eV": 0.0, "states_at_fermi_level_per_eV_per_atom": 0.99, "unenhanced_sommerfeld_coefficient_mJ_per_K2_per_mol_of_atoms": 2.33, "density_g_per_cm3": 6.43, "volume_Å3_per_atom": 13.22, "magnetic_order": "ferrimagnetic", "kind_of_order_is_decided_in_this_method": true, "net_moment_μB_per_formula_unit": 5.39, "dimensions_of_bonding": 3, "is_polar": false, "nearest_neighbours_Å": {"V–Cr": 2.55, "Ti–Cr": 2.61}, "neighbours": {"Ti": "8 Cr (4 at 2.61 and 4 at 2.63 Å) and 6 V (4 at 2.96 and 2 at 2.98 Å)", "V1": "8 Cr (4 at 2.55 and 4 at 2.60 Å), 4 V at 2.98 Å and 2 Ti at 2.98 Å", "V2": "8 Cr (2 at 2.55 and 6 at 2.56 Å) and 6 V (4 at 2.98 and 2 at 2.99 Å)", "V3": "8 Cr (2 at 2.56 and 6 at 2.59 Å), 2 Ti at 2.96 Å and 4 V (2 at 2.98 and 2 at 2.99 Å)", "Cr1": "6 V (4 at 2.55 and 2 at 2.59 Å), 2 Ti at 2.61 Å and 6 Cr (1 at 2.87, 4 at 3.00 and 1 at 3.09 Å)", "Cr2": "7 V (4 at 2.56, 2 at 2.59 and 1 at 2.60 Å), 1 Ti at 2.63 Å and 6 Cr at 2.93 to 3.03 Å"}, "lowest_mixture_of_other_formulas": [{"formula": "Cr", "share_of_atoms": 0.5}, {"formula": "TiV2", "space_group": "I4/mmm", "share_of_atoms": 0.25, "formation_energy_eV_per_atom": -0.016, "structure_is_from": "Alexandria"}, {"formula": "V", "share_of_atoms": 0.25}], "energy_above_that_mixture_meV_per_atom": 44}, "run_times": {"relaxation_and_ground_state": ["The learned potential PET-OMat, first guess at the structure, which DFT may not use (12 atoms): 7 s on 4 vCPUs (Intel Xeon).", "r²SCAN single point (12 atoms, 64 k-points, spin-polarised): 32 s on 4 vCPUs (AMD EPYC).", "r²SCAN single point (12 atoms, 243 k-points, spin-polarised, light settings): 24 s on 16 vCPUs (AMD EPYC).", "r²SCAN relaxation, 5 runs (spin-polarised): from 17 s (12 atoms, 243 k-points, 6 steps) to 74 s (12 atoms, 560 k-points, 6 steps) on 16 vCPUs (AMD EPYC), summing to 3.7 min.", "r²SCAN single point (12 atoms, 320 k-points, light settings): 13 s on 4 vCPUs (AMD EPYC).", "r²SCAN single point, 95 runs (spin-polarised): from 7 s (12 atoms, 320 k-points, light settings) to 64 s (12 atoms, 560 k-points) on 16 vCPUs, summing to 34 min.", "r²SCAN single point with band energies (12 atoms, 540 k-points, bands at 233 k-points, spin-polarised): 50 s on 16 vCPUs (Intel Xeon).", "Together these used 10 vCPU-hours."]}}